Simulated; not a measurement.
{"formula": "Sc4FeAg3", "space_group": "P4/mmm", "property": "orbital make-up of the electronic states", "method": {"name": "r²SCAN, with Löwdin's projections of the states", "program": "our DFT code", "known_error": "In our tests on 61 crystals, our DFT code and VASP agreed within 0.05 eV on a centre and 1 point on a share nine times in ten, but another choice of orbitals often changes a share by 10 to 60% of itself, and typically moves a centre by 0.1 eV, or by 0.3 for an early metal's d and 0.7 for a metal's p."}, "notes": ["Our DFT code projects the states on free atoms' orbitals, made orthogonal by Löwdin's method, and our own script averages over energy, so counts and shares are approximate.", "A shell's centre is the mean energy of the middle 80% of its filled states, over all its element's atoms, and its marks are the means around their 10% and 90% points. Its count includes its share of the bonds, so a formally empty shell has one too.", "Energies are from the Fermi level, and states are counted down to −12 eV, or −17 for Sc 3d. A shell may have gaps between its marks, so its centre is a mean and needn't be a level. Weight in a distant band can pull a mark far out, and the centre too.", "Densities of states are of both spins, and are converged to about 5%, except beside narrow peaks and in dips. Those at the Fermi level are averaged over about 0.1 eV, so beside a steep edge they take in its tail.", "The rest of the states lies in shells that aren't named, such as most elements' outer s, or in no orbital, as between the atoms. Most metals' empty p shells aren't projected on, so their neighbours' counts and shares take in part of that weight.", "The d shell of Sc is wide enough to take in part of the neighbours' states, so its weight in the filled states and at the Fermi level can be too high.", "The remaining notes are on the crystal's structure and ground state.", "r²SCAN puts the magnetic metals Cr, Fe and Co too low in energy beside many of their compounds, so one that has been made can seem unstable, most of all where that element is among its competing phases.", "r²SCAN can give a metal moments that are too large, or that the real one lacks, and can choose the wrong order."], "structure": {"cell": {"a": 3.307, "c": 13.951}, "sites": [["Sc", "2g", 0, 0, 0.11], ["Sc", "2g", 0, 0, 0.3711], ["Fe", "1c", 0.5, 0.5, 0], ["Ag", "1d", 0.5, 0.5, 0.5], ["Ag", "2h", 0.5, 0.5, 0.2428]], "relaxed_in": "r²SCAN", "starting_structure": "a calculated one from the Alexandria database"}, "values": {"filled_shells": {"Sc 3d": {"electrons_per_atom": 1.9, "centre_eV": -1.58, "lower_mark_eV": -4.9, "upper_mark_eV": -0.2}, "Fe 3d": {"electrons_per_atom": 6.8, "centre_eV": -1.91, "lower_mark_eV": -3.0, "upper_mark_eV": -0.3}, "Ag 4d": {"electrons_per_atom": 9.7, "centre_eV": -5.36, "lower_mark_eV": -5.8, "upper_mark_eV": -4.7}}, "states_at_the_fermi_level_per_eV_per_atom": 0.86, "mean_states_per_eV_per_atom_in_ranges_from_the_fermi_level": {"−1.5 to 0 eV": 0.76, "−0.3 to 0 eV": 1.05, "0 to 0.3 eV": 0.84, "0 to 1.5 eV": 0.9}, "shares_at_the_fermi_level_percent": {"Sc 3d": 49, "Fe 3d": 23, "Ag 4d": 3, "the rest": 25}, "states_at_the_fermi_level_per_eV_per_atom_of_its_element": {"Sc 3d": 0.85, "Fe 3d": 1.57, "Ag 4d": 0.066}}, "ground_state": {"method": "r²SCAN", "program": "our DFT code", "energy_above_hull_meV_per_atom": 50, "magnetic_order": "ferromagnetic"}, "notes_on_the_results": {"notes": ["Within 1.5 eV of the Fermi level the density of states, per eV and atom and averaged over about 0.1 eV, is highest (1.28) at +0.50 eV. Within 1.5 eV of the Fermi level it is lowest (0.42) at the lower end of that range."]}, "run_times": {"this_property": ["Our DFT code, r²SCAN single point with density of states (8 atoms, 363 k-points, 2,000-point k-mesh for the density of states, spin-polarised): 34 s on 16 vCPUs (AMD EPYC)."]}}